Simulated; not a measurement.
{"formula": "Sr6In2ON", "space_group": "Fm-3m", "property": "orbital make-up of the electronic states", "method": {"name": "r²SCAN+rVV10, with Löwdin's projections of the states", "program": "our DFT code", "known_error": "In our tests on 61 crystals, our DFT code and VASP agreed within 0.05 eV on a centre and 1 point on a share nine times in ten, but another choice of orbitals often changes a share by 10 to 60% of itself, and typically moves a centre by 0.1 eV, or by 0.3 for an early metal's d and 0.7 for a metal's p."}, "notes": ["Our DFT code projects the states on free atoms' orbitals, made orthogonal by Löwdin's method, and our own script averages over energy, so counts and shares are approximate.", "A shell's centre is the mean energy of the middle 80% of its filled states, over all its element's atoms, and its marks are the means around their 10% and 90% points. Its count includes its share of the bonds, so a formally empty shell has one too.", "What a shell has below the lowest energy that is counted, as in the 2s bands of N, O and F, is left out, so its count can be short.", "Energies are from the valence-band top, and states are counted down to −12 eV, or −17 for In 5s. A shell may have gaps between its marks, so its centre is a mean and needn't be a level. Weight in a distant band can pull a mark far out, and the centre too.", "The shares of the highest filled and the lowest empty state are means over any states that are degenerate with them. Those within 0.3 eV can differ, since a flatter band nearby can outweigh that state.", "The rest of the states lies in shells that aren't named, such as most elements' outer s, or in no orbital, as between the atoms. Most metals' empty p shells aren't projected on, so their neighbours' counts and shares take in part of that weight.", "The empty d shell of Sr is projected on for the shares, and not for the counts.", "The d shell of Sr is wide enough to take in part of the neighbours' states, so its weight in the filled states can be too high.", "These states are calculated without spin–orbit coupling, which would split In 5p.", "The remaining notes are on the crystal's structure and ground state.", "r²SCAN+rVV10 can choose the wrong magnetic order, or give one to a crystal that really has none."], "caution": "The crystal's structure or ground state is in some doubt; see the notes after the results.", "structure": {"cell": {"a": 10.435}, "sites": [["Sr", "24e", 0.252, 0, 0], ["In", "8c", 0.25, 0.25, 0.25], ["O", "4a", 0, 0, 0], ["N", "4b", 0.5, 0.5, 0.5]], "relaxed_in": "r²SCAN+rVV10", "starting_structure": "a calculated one from the Alexandria database"}, "values": {"filled_shells": {"In 5s": {"electrons_per_atom": 1.6, "centre_eV": -4.91, "lower_mark_eV": -5.5, "upper_mark_eV": -3.7}, "In 5p": {"electrons_per_atom": 3.3, "centre_eV": -0.71, "lower_mark_eV": -1.7, "upper_mark_eV": -0.2}, "O 2p": {"electrons_per_atom": 5.4, "centre_eV": -3.47, "lower_mark_eV": -3.6, "upper_mark_eV": -2.7}, "N 2p": {"electrons_per_atom": 4.9, "centre_eV": -1.4, "lower_mark_eV": -1.9, "upper_mark_eV": -0.8}}, "shares_within_0.3_eV_of_the_valence_band_top_percent": {"In 5p": 53, "Sr 4d": 37, "N 2p": 2, "In 5s": 1, "the rest": 6}, "shares_within_0.3_eV_of_the_conduction_band_bottom_percent": {"Sr 4d": 50, "In 5p": 45, "N 2p": 1, "In 5s": 1, "the rest": 4}, "shares_of_the_highest_filled_state_percent": {"In 5p": 68, "Sr 4d": 23, "In 5s": 1, "the rest": 7}, "shares_of_the_lowest_empty_state_percent": {"Sr 4d": 54, "In 5p": 40, "N 2p": 2, "the rest": 4}}, "ground_state": {"method": "r²SCAN+rVV10", "program": "our DFT code", "energy_above_hull_meV_per_atom": 0, "magnetic_order": "antiferromagnetic"}, "notes_on_the_results": {"notes": ["The remaining notes are on the crystal's structure and ground state.", "In its magnetic order, a distortion strains the crystal by up to 0.4% and shifts atoms by up to 0.03 Å, which is averaged out in the structure that is given.", "In r²SCAN+rVV10, a gap as narrow as this crystal's is often half the real one, or less."]}, "run_times": {"this_property": ["Our DFT code, r²SCAN+rVV10 single point with density of states, 2 runs (20 atoms, 5×5×5 k-mesh, 9×9×9 k-mesh for the density of states, spin-polarised): 91 to 94 s each on 16 vCPUs (AMD EPYC).", "Of these, the runs added for the analysis of the shells (methods run: r²SCAN+rVV10) used 24 vCPU-minutes.", "Of these, the runs added for the analysis of the band edges (methods run: r²SCAN+rVV10) used 25 vCPU-minutes.", "A calculation may also rest on runs that weren't added for it."]}}